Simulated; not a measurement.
{"defect": "a dangling bond on N, backed by two Si", "passivant": "F", "place": "3.7 Å into the amorphous Si₄O₅N₂ from interface 2, Si(001) under Si₄O₅N₂", "stack": "Si₄O₅N₂ on Si(001)", "series": ["one dangling bond's passivants (at H146, a dangling bond on N, backed by two Si) in a stack of Si₄O₅N₂ on Si(001), by the passivant", "F on the dangling bonds in a stack of Si₄O₅N₂ on Si(001)"], "model": "The clean cell has 236 atoms and is 11.5 × 11.5 Å in the plane. It repeats 18 Å of Si and 11 Å of amorphous Si₄O₅N₂, with no vacuum. In the plane the Si has r²SCAN's lattice constant (a = 5.444 Å). The film is one small, fully bonded network of about 2.4 g/cm³, which stands in for the glass. The channel's atoms with one, two and three bonds to O or N number 4, 4 and 1 at interface 1, and 4, 5 and 3 at interface 2. The cell is one of 48 networks that were annealed by switching bonds under a model of springs, with six H atoms on chosen sorts of site. The learned potential PET-MAD relaxed the lowest, and r²SCAN chose among eight for a low energy, a clean gap, a small field in the channel and a usual density. The cell was aged until 47 anneals and pushes with PET-MAD proposed nothing that r²SCAN put 0.01 eV lower. r²SCAN then relaxed its atoms and its period. A real interface has many local structures, and this is only one.", "method": "Plane-wave PAW DFT in our DFT code, with waves that fade out about a cutoff of 510 eV and end at 561, the one k-point (¼, ¼, ¼) and 0.01 eV of Gaussian smearing. The meta-GGA r²SCAN and the screened hybrid HSE06 each relaxed all the atoms, at a fixed lattice. The learned potential PET-MAD, which knows no charge, relaxed 11 starts of the bare defect and 40 with the passivant, and proposed their forms. Rough neutral single points, and then the relaxed states' orbitals, suggested which charges could be stable with the Fermi level between about -1.6 and 2.7 eV on HSE06's scale below. No charge past ±4 was tried, nor past ±2 in a cell that differs from the clean one only by an O atom or an added H. r²SCAN relaxed the likeliest forms, and any that were built by rule, with the charge 0 or −1 when bare and 0 with the passivant. In each charge that the passivated one held, it also relaxed any new form among the lowest two that another learned potential found from those forms and 32 or more distortions. For the passivated defect that search had two rounds, whose starts and forms are counted together, repeats included. The second had more and other distortions, and handed up to twice as many forms to r²SCAN. HSE06 relaxed the lowest of them, and further starts. Each charge's lowest state was then solved again with a free spin and a search for lower electronic states. A charge counts only if it stays at the defect, and its periodic images are removed by this study's own solution of Komsa and Pasquarello's model for layered dielectrics. The single points are only of the charges that HSE06 holds. So small a cell can't show a shallow level. A layer's band edges are calculated apart, in the same functional on a k-mesh, and lined up by the potential at its inner atoms. They are the bulk material's, and lack a thin layer's confinement, though a monolayer's are those of the lone sheet. A crystal's have r²SCAN's shift from spin–orbit coupling, which nothing else has, and a glass's lie in the tails of its bands. No energy has vibrations or temperature.", "known_errors": "Against 10 measured activation energies of H₂'s reaction with dangling bonds and of the H's loss, with zero-point terms, HSE06 was 0.35 eV off on average (16% of their size). That missed our marks, but beat predicting no change between like cases. The others' mean misses were: HISS 0.36 eV (17%), r²SCAN 0.39 eV (18%). At the Si and Ge of a channel, its barriers counted from H₂ in the gas were on average 0.33 eV too low (21%), and its energies to free an H atom 0.48 eV too high (18%). Some of the measured barriers count from H₂ dissolved in the oxide, which could move that first error by 0.1 eV (6%) either way. Those are all in Si, SiGe, SiC or SiO₂, and no other material's, passivant's or step's energy was checked. r²SCAN's anharmonic X–H stretches were on average 2.6% from 12 measured ones, some of them on free surfaces. That failed our check, as it did no better between like cases than predicting no change. Against 10 measured levels of dangling bonds at Si and SiC under SiO₂, HSE06 was 0.58 eV off on average (28% of the gap). That failed our check, as it did no better between like cases than predicting no change. On Si its +1/0 levels were on average 0.31 eV too low (28%), and its 0/−1 levels 0.13 eV too high (12%). On SiC those of a C adatom over a second-layer C, which may not be the measured centre, were 2.01 eV too high (62%). Against 46 measured levels of main-group defects in bulk crystals, placed in the middle of such stacks' channels, HSE06 gave a value for 43, and was 0.13 eV off on average (7% of the gap). That missed our marks, but beat predicting no change between like cases. Against 24 measured levels of transition metals placed likewise, HSE06 was 0.18 eV off on average (13% of the gap). That passed our check. Against 9 measured levels in insulators, which are less surely assigned, HSE06 gave a value for 7, and was 0.54 eV off on average (8% of the insulator's calculated gap), mostly too low. That missed our marks, but beat predicting no change between like cases. Against 36 measured valence offsets at insulators, HSE06 was 0.73 eV off on average (36% of their size), mostly too low. That missed our marks, but beat predicting no change between like cases. HSE06's isotropic hyperfine couplings were a median of 22% from 9 measured ones. That missed our marks, but beat predicting no change between like cases. A 4×4 k-mesh moved r²SCAN's formation energies of seven defects by up to 0.03 eV (about 1%) in a stack on Si that is 12 Å wide, and a Si vacancy's by 0.18 eV (about 5%) in one of 11 Å. The search for forms had one round unless the method says two, and it can miss a lower one, above all in a glass. After one round, a harder search put some charge over 0.1 eV lower in r²SCAN in 18 of 70 random defects, by 0.55 eV on average (19% of those formation energies) and up to 1.3. After two, a third round did so in 8 of 50 others, by 0.47 eV on average (23% of those formation energies) and up to 1.0. A state with fewer than two unpaired electrons had our DFT code's light search for lower electronic states, and its standard one lowered none of 180 such states. In 139 defects, VASP's r²SCAN levels on the same structures differed by 0.02 eV on average (0.8% of the first layer's HSE06 gap). In 73 cases drawn at random, a wider search from another seed found a passivated form over 0.1 eV lower in r²SCAN for 21, by up to 3.44 eV (74% of its binding energy). In 69 cases, VASP's r²SCAN binding energy on the same structures differed by 0.03 eV on average (0.5%).", "notes": ["The stack was built round an H atom at this site, so a larger passivant may have less room than one that was there as the insulator grew.", "In each charge the search preferred forms in which the passivant stays as a cap on that atom. One with other bonds can be lower.", "The lone interstitial: In HSE06's charge −1 it brings the new bond Si171–F237.", "Bare: The defect may have further levels in its own layer's wider gap, since a charge whose orbital lies in the bands of Si can't be kept on it here.", "Bare: At a level outside the gap of Si, one of the two charges would in time give its carrier to those bands. It stays at the defect here, since this thin cell's gap is wider or its own atoms hold it.", "With the passivant: No other charge was run, as no form had an orbital at the defect that could take one in that range. This cell can't show a shallow level.", "With the passivant: The defect may have further levels in its own layer's wider gap, since a charge whose orbital lies in the bands of Si can't be kept on it here."], "conventions": "Edges, levels and orbitals count from each functional's own valence edge of Si, where that layer comes nearest to the bare defect, though a lone interstitial inside that layer counts from the edge at its own place. A built-in field makes that edge vary with depth, which moves any energy that changes the charge. A binding energy is what it takes to remove the passivant, and a reaction energy is negative where passivation gives energy off. An energy at an edge or at mid-gap has the Fermi level there in Si, and each defect in its lowest held charge. Atoms keep their numbers in the clean stack, added ones follow those, and z runs across the layers. Each near atom is at its periodic image nearest the defect, so a bond may cross the cell's edge. An IAO charge is an atom's charge in our DFT code's intrinsic atomic orbitals.", "band_edges_eV": {"HSE06": {"Si": {"valence": 0.0, "conduction": 1.13}, "amorphous Si₄O₅N₂": {"valence": -2.33, "conduction": 3.67}}, "HISS": {"Si": {"valence": 0.0, "conduction": 1.41}, "amorphous Si₄O₅N₂": {"valence": -2.66, "conduction": 4.2}}, "TASK": {"Si": {"valence": 0.0, "conduction": 1.0}, "amorphous Si₄O₅N₂": {"valence": -2.24, "conduction": 4.38}}, "r²SCAN": {"Si": {"valence": 0.0, "conduction": 0.76}, "amorphous Si₄O₅N₂": {"valence": -1.93, "conduction": 3.11}}, "G₀W₀ from HSE06, in the bulk crystal, on HSE06's scale, with no like correction to the defect's levels": {"known_error": "G₀W₀'s edges aren't shown to be better than the hybrids'. It has no vertex terms or vibrations, its gap of Si is 1.41 eV, or 26% over the 1.12 measured at room temperature, and a start from r²SCAN made seven crystals' gaps 6 to 15% narrower.", "Si": {"valence": -0.55, "conduction": 0.86}}}, "binding_energy_eV": {"against a free F atom": {"with both in charge 0": {"HSE06": 2.82, "HISS": 2.73}, "at the valence edge": {"HSE06": 2.78, "HISS": 2.73, "r²SCAN": 2.58}, "at mid-gap": {"HSE06": 2.21, "HISS": 2.29, "r²SCAN": 2.21}, "at the conduction edge": {"HSE06": 1.65, "HISS": 1.58, "r²SCAN": 1.83}}, "against interstitial F, as found at one place 4.7 Å into the amorphous Si₄O₅N₂": {"at the valence edge, where HSE06 gives that the charge −1": {"HSE06": -0.21, "r²SCAN": -0.98}, "at mid-gap, where HSE06 gives that the charge −1": {"HSE06": -1.33, "r²SCAN": -1.74}, "at the conduction edge, where HSE06 gives that the charge −1": {"HSE06": -2.46, "r²SCAN": -2.5}}}, "reaction_energy_at_mid-gap_eV": {"exchanging atoms with F₂ molecules": {"HSE06": -1.44, "HISS": -1.64, "r²SCAN": -1.35}, "from HF, giving off 1/2 H₂": {"HSE06": 1.47, "HISS": 1.4, "r²SCAN": 1.47}}, "effect on the gap of Si": {"bare, it has the charge −1 across the gap, as a fixed charge or an ionised acceptor; with the passivant, it is neutral across the gap": ["HSE06", "r²SCAN"], "bare, it has a deep level in the gap; with the passivant, it is neutral across the gap": ["HISS"]}, "lowest_held_charges_as_the_Fermi_level_rises_through_that_gap": {"bare": {"HSE06": ["−1"], "HISS": ["0", "−1"], "TASK": ["−1"], "r²SCAN": ["−1"]}, "passivated": {"HSE06": ["0"], "HISS": ["0"], "r²SCAN": ["0"]}}, "charge_transition_levels_eV": {"bare": {"0/−1": {"HSE06": -0.05, "HISS": 0.26, "TASK": -0.59}}, "passivated": "No deep level was found."}, "agreement_of_the_functionals": {"spread_of_the_binding_energy_at_mid-gap": "0.08 eV, or 4% of HSE06's binding energy", "all_give_the_reaction_with_the_elements_one_sign": true, "all_give_one_effect_on_the_gap": false}, "bare_at_mid-gap_in_HSE06": [{"charge": "−1", "net_spin_moment_mu_B": 0, "atoms": [{"atom": "N145", "bonds_angstrom": {"Si151": 1.63, "Si153": 1.634}, "bond_angles_degrees": [115.7], "iao_charge": -1.2, "iao_charge_in_the_clean_stack": -1.07}], "largest_move_of_a_host_atom_angstrom": {"within 5 Å": 0.13, "beyond": 0.05}, "localised_orbitals": [{"eV": -0.84, "spin": "both", "filling": 1.0, "share_on_the_near_atoms": 0.45, "largest_shares": {"N145": 0.29}}, {"eV": -0.41, "spin": "both", "filling": 1.0, "share_on_the_near_atoms": 0.9, "largest_shares": {"N145": 0.64}}], "included_correction_for_periodic_images_eV": 0.15}], "passivated_in_HSE06": [{"charge": "0", "net_spin_moment_mu_B": 0, "atoms": [{"atom": "F237", "bonds_angstrom": {"N145": 1.43}, "iao_charge": -0.24}, {"atom": "N145", "bonds_angstrom": {"F237": 1.43, "Si151": 1.753, "Si153": 1.757}, "bond_angles_degrees": [106.8, 109.1, 116.4], "iao_charge": -0.58, "iao_charge_in_the_clean_stack": -1.07}], "new_bonds_angstrom": {"N145–F237": 1.43}, "largest_move_of_a_host_atom_angstrom": {"within 5 Å": 0.07, "beyond": 0.03}, "included_correction_for_periodic_images_eV": 0.0, "near_atoms_angstrom": {"F237": [0.28, -0.65, 0.09], "N145": [-0.28, 0.65, -0.09], "Si151": [1.04, 1.79, 0.1], "Si153": [-1.64, 0.85, 1.01], "O235": [2.29, 1.22, -0.75], "N130": [-2.25, -0.63, 1.6], "N123": [1.52, 1.84, 1.73], "O221": [-1.07, 1.71, 2.27], "O217": [-2.71, 1.74, 0.18], "O227": [1.3, -0.16, -3.01], "Si156": [-1.28, -1.57, 2.73], "O193": [0.08, -0.9, 3.3], "N124": [0.41, 3.39, -0.29], "O196": [0.74, 2.38, -2.66], "O192": [2.81, -1.89, -1.64], "O220": [-0.9, -3.03, 2.1], "O236": [1.86, -3.42, 0.41], "Si161": [-0.16, 3.48, -1.91], "O190": [-1.75, 3.13, -1.86]}}], "higher_forms_with_the_passivant": {"charge 0": {"r²SCAN": [{"eV_higher": 0.03, "net_spin_moment_mu_B": 0, "new_bonds_angstrom": {"N145–F237": 1.44}}]}}, "run_times": ["r²SCAN relaxation in our DFT code, 21 runs (235 to 237 atoms): 56 to 553 s each on 16 vCPUs (AMD EPYC, AMD EPYC 9755, AMD EPYC 9R45, Intel Xeon, Intel Xeon 6975P-C).", "search of the defect's forms with the learned potential PET-MAD, 5 runs (235 to 237 atoms): 128 to 495 s each on 16 vCPUs (AMD EPYC).", "r²SCAN single point with a search for lower states in our DFT code, 4 runs (235 to 237 atoms): 86 to 280 s each on 16 vCPUs (AMD EPYC, Intel Xeon).", "r²SCAN rough single points on the proposed forms in our DFT code, 8 runs (235 to 237 atoms): 49 to 120 s each on 16 vCPUs (AMD EPYC, AMD EPYC 9R45, Intel Xeon, Intel Xeon 6975P-C).", "HSE06 relaxation in our DFT code, 4 runs (235 to 237 atoms): 190 to 630 s each on 16 vCPUs (AMD EPYC, AMD EPYC 9755, Intel Xeon).", "HSE06 single point with a search for lower states in our DFT code, 3 runs (235 to 236 atoms): 29 to 43 s each on one H200.", "HSE06 relaxation in our DFT code, 2 runs (235 atoms): 23 to 35 s each on one H200.", "HISS single point with a search for lower states in our DFT code, 3 runs (235 to 236 atoms): 46 to 60 s each on one H200.", "TASK single point with a search for lower states in our DFT code, 3 runs (235 to 236 atoms): 90 to 492 s each on 16 vCPUs (AMD EPYC).", "relaxations with a learned potential, and not DFT, 4 runs (236 to 237 atoms): 5 to 15 s each on one shared H100.", "HSE06 single point with a search for lower states in our DFT code, 2 runs (236 to 237 atoms): 729 to 1,132 s each on 32 vCPUs (AMD EPYC 9755).", "HISS single point with a search for lower states in our DFT code (236 atoms): 689 s on 32 vCPUs (Intel Xeon)."]}